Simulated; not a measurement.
{"case": "O in place of As at the interface of NiAl(001) on GaAs(001)", "method": "The results below are calculated by density functional theory, and not measured. Each follows the name of its functional. The learned potential PET-MAD relaxed 54 starting structures. From its lowest, undistorted sites, forms found in other regions and displacements of the best, r²SCAN in our DFT code (PAW, 500 eV, Gaussian smearing of 0.1 eV) relaxed 16 to 0.02 eV/Å on a shifted 3×3 k-mesh, and gave the listed sites' values on 5×5. The slab has a dipole correction. Its two ends are held, at the distance that PET-MAD's relaxation or else the clean cell gave, unless r²SCAN's stress across it was over 0.3 GPa and so reset that. HSE06, also in our DFT code, ran on the whole cell at r²SCAN's structures. Its value is its difference from r²SCAN on 2×2, added to r²SCAN's. Taking that on 2×2 with another shift instead moves the energies and shifts that are given by up to 0.12 eV. For 4 of HSE06's sites our DFT code warned that a state with a gap or unpaired electrons might lie lower, which wasn't pursued. Band edges are the bulk crystal's in the same functional, placed in the cell by the potential at its atoms. For the lower density, only each region's lowest site, and any undistorted rival of a distorted one, were relaxed again by r²SCAN in a wider cell, with spin where they had it and values on 3×3. The meshes leave a change of under about 0.03 eV between the densities unresolved. A site has spin only where a moment is given. Nothing has spin–orbit coupling.", "check_against_measurements": "Too few measurements were found to check this method on compounds: r²SCAN missed 5 measured shifts of the barrier, all but one by hydrogen at an unknown density, by 0.06 eV (root mean square), against 0.14 eV for guessing no change. At contacts on Si and Ge the same method failed its checks of both segregation energies and shifts. No measurement tested a segregation or partition energy at a contact on a compound, which site is lowest, the barriers themselves, or any value in HSE06 or at the lower density.", "numerical_checks": "In 24 cases at contacts, r²SCAN single points in VASP came within 0.08 eV of our DFT code's for one segregation energy each and any shift, and a finer k-mesh moved those by up to 0.04 eV. A longer search found no lower site for that energy but for a form of Se in Si that only a dense sheet can take. A slab thinner by a fifth moved four dopants' energies at one contact by up to 0.07 eV from the semiconductor's interior and 0.13 eV from the metal's.", "limits": "This is one ordered interface at 0 K, with one dopant atom in each cell. It has no steps, dislocations, vacancies, clusters or second phases, which can dominate a real sample, and nothing tests whether so much of the dopant would dissolve.", "interface": "Calculated figures here are r²SCAN's, unless another method is named. NiAl (CsCl type, space group Pm-3m, with a = 2.86 Å before straining) is laid with its (001) face on GaAs(001), and its [1 0 0] direction along the semiconductor's [1 0 0]. The semiconductor has r²SCAN's own lattice, and the contact is strained to fit it, by −1.0% both along that direction and across it. This orientation was picked because it fits a small cell, and needn't be the one in which a real film grows. The GaAs ends in a plane of 4 As. The next plane has 8 Al, and the one over it 8 Ni. The bonds from the semiconductor to the contact, up to 1.2 times the sum of the covalent radii, are 8 As–Al of 2.51 Å. The slab has 29 Å of the semiconductor under 15 Å of the contact. The contact's far face is held on the strained crystal's sites, and is bare. The clean slab is calculated without spin, though r²SCAN would give that face moments of up to 0.1 μB an atom. Hydrogen closes 6 of the 8 bonds of the semiconductor's far face, and lone pairs fill the rest. The learned potential PET-MAD searched over where each crystal ends and how the two lie, and r²SCAN relaxed 3 of its lowest structures. The lowest of those was taken, with chemical potentials in the middle of their range. Short anneals with that potential then found no lower arrangement of the same atoms, and in r²SCAN another is only 0.10 eV higher. The search may have missed a lower structure, and kept only abrupt ones, so any mixing or further reaction of the two crystals is left out. The structure wasn't compared with a measured one.", "definitions": "The segregation energy is that of the cell with O on the lowest site found at the interface, less that with it on the lowest found in one side's interior, both in place of As. It is negative where the dopant prefers the interface, which reaches from about 4.1 Å under the boundary to 3.2 Å over it. The boundary is the height at which GaAs, below, meets NiAl. The energies in sites count from that lowest site at the interface. Every cell is neutral and has one dopant, so in an interior too the dopants form a sheet. Its carriers can pass to the other side, 1 to 2 nm away, so that reference isn't a bulk crystal's at a set Fermi level. The shift is the doped cell's barrier for electrons less the clean cell's, from the electrostatic potential at the deep atoms of each side, so that it includes any band bending in the first 1 to 2 nm. The barrier for holes changes by as much the other way. A barrier lies between the Fermi level and a band edge of bulk GaAs, and is negative where the Fermi level is in that band. It wasn't tried in place of Ga, Al or Ni or as an interstitial, where it may lie lower.", "warnings": ["HSE06 had a coarse k-mesh here, on which other contacts' shifts were up to about 0.1 eV off."], "dopant_density_in_1e14_per_cm2": 1.56, "segregation_energy_eV": {"from the interior of GaAs": {"r2SCAN": -2.03, "HSE06": -2.05}}, "electron_barrier_shift_eV": {"r2SCAN": 0.08, "HSE06": 0.07}, "lowest_site_at_the_interface": {"relaxed_in": "r2SCAN", "place": "the first atomic layer of GaAs", "sort": "in place of As", "height_over_the_boundary_A": -0.7, "neighbours": "2 Al at 1.81 to 1.85 Å and 1 Ga at 1.92 Å", "replaces_atom": 75, "moved_off_that_site_A": 1.0, "largest_move_of_another_atom_A": 1.0}, "barriers_eV": {"r2SCAN": {"clean": {"for electrons": 0.47, "for holes": 0.49}, "doped": {"for electrons": 0.55, "for holes": 0.41}}, "HSE06": {"clean": {"for electrons": 0.73, "for holes": 0.62}, "doped": {"for electrons": 0.8, "for holes": 0.55}}}, "at_a_lower_density_in_r2SCAN": {"dopant_density_in_1e14_per_cm2": 0.78, "segregation_energy_eV": {"from the interior of GaAs": -2.1}, "electron_barrier_shift_eV": 0.01, "neighbours_at_the_interface": "2 Al at 1.82 to 1.86 Å and 1 Ga at 1.92 Å"}, "sites": [{"relaxed_in": "r2SCAN", "place": "the interior of GaAs", "sort": "in place of As", "height_over_the_boundary_A": -15.5, "neighbours": "3 Ga at 1.98 to 2.03 Å", "replaces_atom": 38, "moved_off_that_site_A": 0.4, "counts_as_the_interface": false, "energy_eV": {"r2SCAN": 2.03, "HSE06": 2.05}, "raises_the_upper_ends_levels_against_the_lowers_by_eV": {"r2SCAN": 0.33}}, {"relaxed_in": "r2SCAN", "place": "the interior of GaAs", "sort": "in place of As", "height_over_the_boundary_A": -15.0, "neighbours": "3 Ga at 1.98 to 2.04 Å", "replaces_atom": 38, "counts_as_the_interface": false, "energy_eV": {"r2SCAN": 2.05}, "raises_the_upper_ends_levels_against_the_lowers_by_eV": {"r2SCAN": 0.4}}, {"relaxed_in": "r2SCAN", "place": "the seventh atomic layer of GaAs", "sort": "in place of As", "height_over_the_boundary_A": -9.8, "neighbours": "3 Ga at 1.98 to 2.03 Å", "replaces_atom": 42, "moved_off_that_site_A": 0.4, "counts_as_the_interface": false, "energy_eV": {"r2SCAN": 1.97}, "raises_the_upper_ends_levels_against_the_lowers_by_eV": {"r2SCAN": 0.36}}, {"relaxed_in": "r2SCAN", "place": "the third atomic layer of GaAs", "sort": "in place of As", "height_over_the_boundary_A": -4.5, "neighbours": "3 Ga at 1.94 to 1.99 Å", "replaces_atom": 73, "moved_off_that_site_A": 0.6, "largest_move_of_another_atom_A": 1.4, "counts_as_the_interface": true, "energy_eV": {"r2SCAN": 0.91, "HSE06": 0.75}, "electron_barrier_shift_eV": {"r2SCAN": -0.4, "HSE06": -0.46}}, {"relaxed_in": "r2SCAN", "place": "the third atomic layer of GaAs", "sort": "in place of As", "height_over_the_boundary_A": -4.4, "neighbours": "3 Ga at 1.93 to 2.00 Å", "replaces_atom": 73, "moved_off_that_site_A": 0.6, "largest_move_of_another_atom_A": 1.5, "counts_as_the_interface": true, "energy_eV": {"r2SCAN": 1.17}, "electron_barrier_shift_eV": {"r2SCAN": -0.27}}, {"relaxed_in": "r2SCAN", "place": "the first atomic layer of GaAs", "sort": "in place of As", "height_over_the_boundary_A": -0.9, "neighbours": "1 Al at 1.73 Å and 1 Ga at 1.82 Å", "replaces_atom": 75, "moved_off_that_site_A": 1.1, "largest_move_of_another_atom_A": 0.8, "counts_as_the_interface": true, "energy_eV": {"r2SCAN": 0.13, "HSE06": 0.21}, "electron_barrier_shift_eV": {"r2SCAN": 0.33, "HSE06": 0.35}}, {"relaxed_in": "r2SCAN", "place": "the first atomic layer of GaAs", "sort": "in place of As", "height_over_the_boundary_A": -0.7, "neighbours": "2 Al at 1.81 to 1.85 Å and 1 Ga at 1.92 Å", "replaces_atom": 75, "moved_off_that_site_A": 1.0, "largest_move_of_another_atom_A": 1.0, "counts_as_the_interface": true, "energy_eV": {"r2SCAN": 0.0, "HSE06": 0.0}, "electron_barrier_shift_eV": {"r2SCAN": 0.08, "HSE06": 0.07}}], "change_in_an_electrons_potential_energy": {"about": "In r²SCAN, with the dopant on that lowest site: the median over the other atoms in slices of 4 Å, against the deep atoms of GaAs.", "height_over_the_boundary_A": [-29, -26, -22, -18, -14, -10, -6, -3, 2, 6, 10, 14], "eV": [0.0, 0.0, 0.0, 0.0, 0.0, 0.0, 0.0, -0.04, -0.06, -0.08, -0.09, -0.08]}, "structures": {"about": "Cartesian positions in Å, both relaxed in r²SCAN. The doped one has the lowest site at the interface, and began from PET-MAD's relaxed structure. Atoms count from 1.", "cell": [[8.0141, 0.0, 0.0], [0.0, 8.0141, 0.0], [0.0, 0.0, 59.029]], "boundary_z": 36.98, "held_atoms": [1, 2, 8, 9, 15, 16, 22, 23, 29, 30, 31, 32, 33, 34, 128, 129, 135, 136, 142, 143, 149, 150, 156, 157, 163, 164, 170, 171, 177, 178], "clean": ["As 4.009 6.067 7.325", "Ga 6.186 2.020 8.930", "As 6.012 4.019 10.344", "Ga 0.002 7.994 11.763", "As 0.002 2.004 13.165", "Ga 2.015 6.012 14.598", "As 2.006 0.002 16.016", "As 4.009 1.868 7.710", "Ga 5.839 6.027 8.931", "As 6.013 0.012 10.344", "Ga 0.002 4.027 11.763", "As 0.002 6.011 13.195", "Ga 1.997 2.005 14.598", "As 2.006 4.009 16.016", "As 0.002 5.877 7.713", "Ga 1.832 2.020 8.930", "As 2.006 4.019 10.344", "Ga 4.009 0.020 11.764", "As 4.009 2.004 13.196", "Ga 6.004 6.012 14.598", "As 6.013 0.002 16.016", "As 0.002 2.060 7.324", "Ga 2.179 6.028 8.931", "As 2.005 0.013 10.344", "Ga 4.009 3.987 11.762", "As 4.009 6.010 13.165", "Ga 6.022 2.005 14.598", "As 6.013 4.009 16.016", "H 4.008 4.558 7.197", "H 4.010 0.504 7.068", "H 4.008 2.654 6.430", "H 0.002 6.663 6.432", "H 0.001 4.512 7.073", "H 0.002 0.553 7.190", "Ga 4.010 4.007 17.434", "As 4.010 6.013 18.850", "Ga 6.014 2.006 20.271", "As 6.013 4.009 21.689", "Ga 0.003 0.002 23.107", "As 0.003 2.006 24.525", "Ga 2.007 6.013 25.944", "As 2.007 0.002 27.362", "Ga 4.010 4.010 28.781", "Ga 4.010 0.004 17.434", "As 4.010 2.006 18.854", "Ga 6.012 6.013 20.271", "As 6.013 0.002 21.689", "Ga 0.003 4.010 23.107", "As 0.003 6.013 24.526", "Ga 2.006 2.006 25.944", "As 2.007 4.010 27.362", "Ga 4.010 0.003 28.781", "Ga 0.003 4.011 17.434", "As 0.003 6.013 18.854", "Ga 2.005 2.006 20.271", "As 2.006 4.009 21.689", "Ga 4.010 0.003 23.107", "As 4.010 2.006 24.526", "Ga 6.013 6.013 25.944", "As 6.014 0.002 27.362", "Ga 0.003 4.010 28.781", "Ga 0.003 -0.001 17.434", "As 0.003 2.005 18.850", "Ga 2.007 6.013 20.271", "As 2.006 0.002 21.689", "Ga 4.010 4.009 23.107", "As 4.010 6.013 24.525", "Ga 6.014 2.006 25.944", "As 6.014 4.010 27.362", "Ga 0.003 0.002 28.781", "As 4.010 6.013 30.199", "Ga 6.014 2.006 31.619", "As 6.014 4.010 33.037", "Ga 0.004 0.003 34.463", "As 0.003 2.006 35.909", "As 4.010 2.006 30.199", "Ga 6.014 6.013 31.619", "As 6.014 0.003 33.037", "Ga 0.004 4.010 34.463", "As 0.003 6.013 35.909", "As 0.003 6.013 30.199", "Ga 2.007 2.006 31.618", "As 2.007 4.010 33.037", "Ga 4.011 0.003 34.463", "As 4.011 2.006 35.908", "As 0.003 2.006 30.199", "Ga 2.007 6.013 31.619", "As 2.007 0.003 33.037", "Ga 4.011 4.010 34.463", "As 4.011 6.013 35.909", "Al 7.005 6.987 37.986", "Ni 5.018 7.039 39.406", "Al 7.022 7.010 40.881", "Ni 5.014 7.014 42.309", "Al 5.028 5.044 37.986", "Ni 3.008 4.992 39.406", "Al 5.011 5.021 40.880", "Ni 3.012 5.017 42.309", "Al 7.005 2.980 37.986", "Ni 5.018 3.032 39.406", "Al 7.022 3.003 40.881", "Ni 5.014 3.007 42.309", "Al 5.028 1.037 37.986", "Ni 3.008 0.985 39.406", "Al 5.011 1.014 40.880", "Ni 3.012 1.010 42.309", "Al 2.998 6.987 37.986", "Ni 1.011 7.039 39.406", "Al 3.015 7.010 40.881", "Ni 1.007 7.014 42.309", "Al 1.021 5.044 37.986", "Ni 7.015 4.992 39.406", "Al 1.004 5.021 40.880", "Ni 7.019 5.017 42.309", "Al 2.998 2.980 37.986", "Ni 1.011 3.032 39.406", "Al 3.015 3.003 40.881", "Ni 1.007 3.007 42.309", "Al 1.021 1.037 37.986", "Ni 7.015 0.985 39.406", "Al 1.004 1.014 40.880", "Ni 7.019 1.010 42.309", "Al 7.018 7.020 43.776", "Ni 5.014 7.016 45.250", "Al 7.018 7.018 46.696", "Ni 5.014 7.017 48.143", "Al 7.019 7.016 49.605", "Ni 5.015 7.017 51.077", "Al 7.018 7.017 52.529", "Al 5.015 5.011 43.776", "Ni 3.012 5.015 45.250", "Al 5.015 5.013 46.696", "Ni 3.012 5.014 48.143", "Al 5.014 5.015 49.605", "Ni 3.011 5.014 51.077", "Al 5.015 5.014 52.529", "Al 7.018 3.013 43.776", "Ni 5.014 3.009 45.250", "Al 7.018 3.011 46.696", "Ni 5.014 3.010 48.143", "Al 7.019 3.009 49.605", "Ni 5.015 3.010 51.077", "Al 7.018 3.010 52.529", "Al 5.015 1.004 43.776", "Ni 3.012 1.008 45.250", "Al 5.015 1.006 46.696", "Ni 3.012 1.007 48.143", "Al 5.014 1.008 49.605", "Ni 3.011 1.007 51.077", "Al 5.015 1.007 52.529", "Al 3.011 7.020 43.776", "Ni 1.007 7.016 45.250", "Al 3.011 7.018 46.696", "Ni 1.007 7.017 48.143", "Al 3.012 7.016 49.605", "Ni 1.008 7.017 51.077", "Al 3.011 7.017 52.529", "Al 1.008 5.011 43.776", "Ni 7.019 5.015 45.250", "Al 1.008 5.013 46.696", "Ni 7.019 5.014 48.143", "Al 1.007 5.015 49.605", "Ni 7.018 5.014 51.077", "Al 1.008 5.014 52.529", "Al 3.011 3.013 43.776", "Ni 1.007 3.009 45.250", "Al 3.011 3.011 46.696", "Ni 1.007 3.010 48.143", "Al 3.012 3.009 49.605", "Ni 1.008 3.010 51.077", "Al 3.011 3.010 52.529", "Al 1.008 1.004 43.776", "Ni 7.019 1.008 45.250", "Al 1.008 1.006 46.696", "Ni 7.019 1.007 48.143", "Al 1.007 1.008 49.605", "Ni 7.018 1.007 51.077", "Al 1.008 1.007 52.529"], "doped": ["As 4.009 6.067 7.555", "Ga 6.186 2.020 9.161", "As 6.016 4.016 10.575", "Ga 0.007 7.979 11.995", "As 0.010 1.985 13.398", "Ga 2.023 5.985 14.832", "As 2.017 -0.028 16.251", "As 4.009 1.868 7.941", "Ga 5.839 6.027 9.161", "As 6.017 0.008 10.575", "Ga 0.007 4.012 11.995", "As 0.010 5.993 13.429", "Ga 2.005 1.978 14.832", "As 2.017 3.979 16.251", "As 0.002 5.877 7.943", "Ga 1.832 2.020 9.160", "As 2.010 4.015 10.575", "Ga 4.014 0.005 11.995", "As 4.016 1.986 13.429", "Ga 6.012 5.985 14.831", "As 6.023 -0.028 16.251", "As 0.002 2.060 7.555", "Ga 2.179 6.028 9.161", "As 2.009 0.009 10.576", "Ga 4.014 3.971 11.994", "As 4.016 5.992 13.397", "Ga 6.029 1.978 14.832", "As 6.024 3.979 16.250", "H 4.008 4.558 7.428", "H 4.010 0.504 7.299", "H 4.008 2.654 6.661", "H 0.002 6.663 6.663", "H 0.001 4.512 7.303", "H 0.002 0.553 7.421", "Ga 4.022 3.968 17.671", "As 4.024 5.971 19.089", "Ga 6.031 1.955 20.508", "As 6.032 3.955 21.927", "Ga 0.027 -0.058 23.350", "As 0.026 1.940 24.776", "Ga 2.034 5.938 26.182", "As 2.024 -0.076 27.600", "Ga 4.077 3.937 29.041", "Ga 4.021 -0.035 17.671", "As 4.024 1.964 19.091", "Ga 6.029 5.963 20.510", "As 6.035 -0.049 21.929", "Ga 0.019 3.944 23.351", "As 0.026 5.948 24.766", "Ga 2.036 1.941 26.195", "As 2.060 3.945 27.617", "Ga 4.007 -0.101 29.046", "Ga 0.014 3.973 17.669", "As 0.016 5.971 19.090", "Ga 2.019 1.955 20.506", "As 2.020 3.954 21.928", "Ga 4.028 -0.059 23.341", "As 4.029 1.940 24.762", "Ga 6.031 5.941 26.175", "As 6.011 -0.086 27.610", "Ga 0.032 3.928 28.998", "Ga 0.014 -0.040 17.669", "As 0.017 1.964 19.085", "Ga 2.021 5.961 20.508", "As 2.024 -0.051 21.924", "Ga 4.027 3.946 23.342", "As 4.030 5.948 24.756", "Ga 6.027 1.921 26.185", "As 6.046 3.932 27.585", "Ga 0.014 -0.084 29.005", "As 4.046 5.920 30.500", "Ga 6.060 1.893 31.852", "As 5.893 3.927 33.224", "Ga 0.496 0.067 34.933", "O -0.494 2.797 36.308", "As 4.047 1.918 30.440", "Ga 6.086 6.013 31.919", "As 6.359 0.002 33.385", "Ga -0.276 3.926 34.774", "As 0.057 5.954 35.998", "As 0.013 5.923 30.420", "Ga 2.022 1.890 31.823", "As 1.803 3.820 33.328", "Ga 4.214 -0.117 34.504", "As 3.819 1.866 35.968", "As 0.025 1.924 30.404", "Ga 1.982 5.830 31.864", "As 2.166 -0.139 33.174", "Ga 3.869 3.919 34.611", "As 3.980 5.959 35.988", "Al 7.029 7.001 37.982", "Ni 5.026 7.105 39.438", "Al 7.034 7.087 40.862", "Ni 5.034 7.063 42.296", "Al 4.973 5.108 38.073", "Ni 2.968 4.994 39.478", "Al 4.994 5.051 40.898", "Ni 2.989 5.006 42.308", "Al 6.889 3.204 37.955", "Ni 4.972 3.059 39.422", "Al 7.030 3.004 40.846", "Ni 5.015 3.019 42.296", "Al 5.026 1.064 38.003", "Ni 3.030 0.969 39.479", "Al 5.049 1.053 40.865", "Ni 3.010 1.017 42.324", "Al 2.977 7.014 38.036", "Ni 1.038 7.039 39.474", "Al 3.018 7.015 40.911", "Ni 0.999 7.038 42.311", "Al 1.033 5.058 38.055", "Ni 6.993 5.062 39.475", "Al 0.984 5.002 40.882", "Ni 7.011 5.038 42.287", "Al 2.979 2.966 38.045", "Ni 0.970 2.929 39.254", "Al 2.973 2.996 40.883", "Ni 0.982 3.003 42.335", "Al 0.575 1.487 37.064", "Ni 7.140 1.061 39.160", "Al 0.991 1.031 40.854", "Ni 7.026 1.045 42.353", "Al 7.017 7.032 43.776", "Ni 5.015 7.025 45.242", "Al 7.017 7.025 46.696", "Ni 5.012 7.022 48.150", "Al 7.018 7.021 49.606", "Ni 5.015 7.017 51.077", "Al 7.018 7.017 52.529", "Al 5.010 5.031 43.764", "Ni 3.011 5.023 45.236", "Al 5.010 5.025 46.694", "Ni 3.011 5.020 48.148", "Al 5.014 5.017 49.607", "Ni 3.011 5.014 51.077", "Al 5.015 5.014 52.529", "Al 7.008 3.038 43.781", "Ni 5.010 3.025 45.248", "Al 7.014 3.024 46.697", "Ni 5.011 3.018 48.140", "Al 7.018 3.013 49.604", "Ni 5.015 3.010 51.077", "Al 7.018 3.010 52.529", "Al 5.012 1.023 43.781", "Ni 3.012 1.015 45.244", "Al 5.008 1.012 46.696", "Ni 3.012 1.011 48.142", "Al 5.013 1.011 49.605", "Ni 3.011 1.007 51.077", "Al 5.015 1.007 52.529", "Al 3.012 7.024 43.773", "Ni 1.005 7.022 45.245", "Al 3.010 7.023 46.692", "Ni 1.007 7.020 48.148", "Al 3.010 7.021 49.607", "Ni 1.008 7.017 51.077", "Al 3.011 7.017 52.529", "Al 0.998 5.024 43.774", "Ni 7.011 5.031 45.246", "Al 1.008 5.025 46.694", "Ni 7.016 5.023 48.143", "Al 1.006 5.017 49.606", "Ni 7.018 5.014 51.077", "Al 1.008 5.014 52.529", "Al 3.006 3.021 43.777", "Ni 1.001 3.021 45.257", "Al 3.009 3.019 46.694", "Ni 1.006 3.015 48.138", "Al 3.010 3.011 49.605", "Ni 1.008 3.010 51.077", "Al 3.011 3.010 52.529", "Al 1.009 1.013 43.785", "Ni 7.013 1.022 45.260", "Al 1.009 1.010 46.696", "Ni 7.017 1.014 48.135", "Al 1.007 1.011 49.604", "Ni 7.018 1.007 51.077", "Al 1.008 1.007 52.529"]}, "run_times": ["r²SCAN relaxation in our DFT code, 29 runs (178 atoms): 450 to 1,712 s each on 16 vCPUs (AMD EPYC).", "search of the dopant's sites with the learned potential PET-MAD (178 atoms): 225 s on 16 vCPUs (AMD EPYC).", "r²SCAN single point in our DFT code, 17 runs (178 to 356 atoms): 323 to 726 s each on 32 vCPUs (AMD EPYC).", "HSE06 single point in our DFT code, 7 runs (178 atoms): 250 to 980 s each on 32 vCPUs (AMD EPYC).", "r²SCAN single point in our DFT code, 10 runs (178 atoms): 138 to 175 s each on 16 vCPUs (AMD EPYC).", "run in our DFT code that needed a larger machine, 3 runs (178 atoms): 897 to 1,141 s each on 32 vCPUs (AMD EPYC).", "HSE06 single point in our DFT code, 3 runs (178 atoms): 1,043 to 1,179 s each on 60 vCPUs (Intel Xeon).", "r²SCAN relaxation in our DFT code, 4 runs (356 atoms): 655 to 824 s each on 32 vCPUs (AMD EPYC).", "r²SCAN band edges of a bulk crystal in our DFT code, 2 runs (2 atoms): 5 to 7 s each on 16 vCPUs (AMD EPYC).", "HSE06 band edges of a bulk crystal in our DFT code (2 atoms): 8 s on 16 vCPUs (AMD EPYC)."]}